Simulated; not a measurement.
{"formula": "ZrTaFeRu", "space_group": "P4mm", "property": "Bader charges", "method": {"name": "r²SCAN, with Bader's analysis of the density", "program": "our DFT code", "known_error": "In our tests on over 100 crystals, our DFT code's and VASP's mean charges of an element differed by 0.01 e in the median, and by about 0.3 e at most, in perchlorates, where our DFT code's match a calculation with all the electrons."}, "notes": ["A Bader charge is not an oxidation state: in a salt it's usually smaller, and in an alloy it also counts how the atoms share the space.", "Our own script averages the atoms' charges, and gives any maximum of the density on a bond between two like atoms of a non-metal or metalloid to those atoms.", "Electrons between the atoms, as in an electride, count as an atom's unless the density has a maximum there.", "The values leave out spin–orbit coupling.", "The remaining notes are on the crystal's structure and ground state.", "r²SCAN puts the magnetic metals Cr, Fe and Co too low in energy beside many of their compounds, so one that has been made can seem unstable, most of all where that element is among its competing phases.", "r²SCAN can give a metal moments that are too large, or that the real one lacks, and can choose the wrong order."], "values": {"mean_charges_e": {"Zr": 1.38, "Ta": 1.01, "Fe": -0.97, "Ru": -1.43}, "mean_basin_volumes_Å3": {"Zr": 13.7, "Ta": 14.4, "Fe": 15.8, "Ru": 19.9}}, "structure": {"cell": {"a": 3.149, "c": 6.43}, "sites": [["Zr", "1a", 0, 0, 0], ["Ta", "1a", 0, 0, 0.4854], ["Fe", "1b", 0.5, 0.5, 0.2618], ["Ru", "1b", 0.5, 0.5, 0.7294]], "relaxed_in": "r²SCAN", "starting_structure": "a calculated one from the Alexandria database"}, "ground_state": {"method": "r²SCAN", "program": "our DFT code", "energy_above_hull_meV_per_atom": 87, "magnetic_order": "ferromagnetic"}, "run_times": {"this_property": ["Our DFT code, r²SCAN single point with Bader charges (4 atoms, 3,600 k-points, spin-polarised): 1.8 min on 4 vCPUs (AMD EPYC)."]}}